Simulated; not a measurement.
{"fragment": "PH3", "formula": "PH3", "face": "RuAl(110)", "about": "Part of a network of reactions for the thermal atomic layer deposition of RuAl on itself. The slab was cut from the crystal at rev-vdW-DF2's lattice (a = 2.993 Å), and is 6.3 Å thick, with its lowest 50% of atoms held and Al and Ru outermost. In rev-vdW-DF2 its surface energy is 42% above that of the lowest face that was tried, (100), at chemical potentials midway between those of the film's equilibria with its two neighbouring solids. In rev-vdW-DF2's tests of this slab with Cl, CO and an adatom, a finer k-mesh than the energies' moved an energy of adsorption by up to 0.007 eV (0.4%), a wider cell (where the site was the same) by 0.01 eV (0.6%), and more held layers by 0.05 eV (2.7%), where the percentages are of those energies' mean size. The clean slab has no moment in rev-vdW-DF2, but r²SCAN+rVV10 has a magnetic state that is 1 meV an atom lower, which isn't used.", "method": "Plane-wave PAW DFT. rev-vdW-DF2 made the structures and vibrations, from starts that learned potentials proposed, and r²SCAN+rVV10, optB88-vdW and RPBE are single points on those structures. optB88-vdW is close kin to rev-vdW-DF2, so their agreement shows little, and RPBE has no dispersion, so it binds large fragments too weakly. A star marks what is adsorbed. Each fragment is alone in its cell on a clean face, where a film that grows is crowded and rough. Energies are electronic, with no zero-point energy unless they say so. The slab is Al32Ru32, with its lowest 32 atoms held, in a cell of 1.01 nm² by 22.5 Å, with a dipole correction. Its k-mesh is 2×2 shifted for structures and 3×3 for energies, which are extrapolated from a Gaussian smearing of 0.2 eV. Each energy had a search for lower electronic states. rev-vdW-DF2's also tested for a magnet, and the other methods have spin only where it found one. Free molecules and solids were relaxed in rev-vdW-DF2 too, in cells and meshes of their own, and each method has one cutoff for them and the slab. Atoms count as bonded within 1.22 times the sum of their covalent radii plus 0.1 Å, and hollows of different stacking aren't told apart. Wavenumbers are with the slab held still, so by the reduced mass the stretch of a bond to one of its atoms is too low, by up to about half where that atom is much the lighter.", "search": "The learned potential PET-MAD relaxed 32 starts, which were made by docking it at random sites. It then tried 16 changes to the lowest. Another learned potential relaxed 96 more starts. DFT relaxed 2 of the proposed structures.", "known_errors": ["Against 9 binding energies of H, O and small molecules on Ru, Rh and Ir, derived from measurements, the mean absolute error was 0.33 eV (29% of the mean size) in rev-vdW-DF2, 0.49 (43%) in r²SCAN+rVV10, 0.33 (29%) in optB88-vdW and 0.29 (25%) in RPBE. In rev-vdW-DF2, all of them were too strong. RPBE's error is mostly that of NH₃ and two alkanes, which it binds too weakly or not at all. In rev-vdW-DF2, 7 differences between them of over 0.2 eV (0.61 on average) were 25% off, and 100% had the right sign. So rev-vdW-DF2 missed our pass mark (0.2 eV and 25%, with differences under 50% off and 85% right in sign). Trends between faces are barely tested. No measured case had a halogen, a precursor or a large ligand, or was on Mo or a compound.", "A random 75 early fragments were searched again, about three times as hard and from another seed. In rev-vdW-DF2 that found a state over 0.1 eV lower (3% of a mean formation energy) in 6 of them, by at most 0.8 eV. The larger ones among them had had about 50 to 65 starts on PET-MAD, where later ones have 112."], "first_starts_that_became_something_else_on_PET-MAD": {"PH* + 2 H*": 16, "PH2* + H*": 2}, "adsorption_energy_eV": {"reaction": "PH3(g) → PH3*", "rev-vdW-DF2": -1.72, "r²SCAN+rVV10": -1.9, "optB88-vdW": -1.68, "RPBE": -1.23, "range": "0.67 eV, 41% of their mean size (0.22 eV without RPBE)", "signs": "agree"}, "desorption": {"about": "Whole, by detailed balance with an ideal gas, assuming that every collision sticks with no barrier, on 15 sites a nm². It may react sooner. The adsorbate's atoms vibrate harmonically on a rigid slab, with imaginary modes and those under 50 cm⁻¹ raised to that, which understates the entropy of what is loosely bound.", "°C": [200, 300, 400], "rev-vdW-DF2_zero_point_change_on_adsorbing_eV": 0.09, "free_energy_of_adsorption_at_10_Pa_eV": {"rev-vdW-DF2": [-0.57, -0.35, -0.13], "r²SCAN+rVV10": [-0.75, -0.53, -0.32], "optB88-vdW": [-0.53, -0.31, -0.09], "RPBE": [-0.08, 0.14, 0.36]}, "log10_rate_constant_per_s": {"rev-vdW-DF2": [-2.0, 1.0, 3.1], "r²SCAN+rVV10": [-3.9, -0.6, 1.7], "optB88-vdW": [-1.5, 1.4, 3.4], "RPBE": [3.3, 5.3, 6.7], "range": [7.2, 5.9, 5.0], "range_without_RPBE": [2.4, 2.0, 1.7]}}, "in_rev-vdW-DF2": {"bonded": "P to 1 Ru", "bonds_to_the_slab_Å": {"P1–Ru(s)": [2.3]}, "own_bonds_Å": {"P1–H2": 1.43, "P1–H3": 1.43, "P1–H4": 1.43}, "bader_charge_e": 0.09, "bader_charges_e": {"P1": 1.49, "H2": -0.47, "H3": -0.47, "H4": -0.47}, "work_function_eV": {"clean": 4.91, "with_it": 4.47}, "d_band_centre_of_the_bonded_atoms_when_clean_eV": -0.83, "largest_move_of_a_slab_atom_Å": 0.13, "wavenumbers_cm-1": "50 60 68 288 539 545 1023 1087 1090 2301 2302 2310", "structure_Å": "P1 0.00 0.00 2.40; H2 0.74 -0.97 3.13; H3 0.49 1.13 3.12; H4 -1.21 -0.15 3.14; Ru(s) -0.02 -0.01 0.10"}, "doubts": ["Some of these results are doubtful; see the notes after them."], "notes_on_the_results": {"doubts": ["In DFT 1 of its 2 starts didn't stay whole, and the lowest of those became PH* + 2 H*, so this minimum may be a high and short-lived one, whose energy is no guide to how strongly the face binds it."]}, "run_times": ["a search for a fragment's poses with the learned potential PET-MAD (68 atoms): 168 s on 16 vCPUs (AMD EPYC).", "relaxations with a learned potential, and not DFT (68 atoms): 12 s on one shared H100.", "rev-vdW-DF2 relaxation of a slab, 3 runs (64 to 68 atoms): 22 to 96 s each on 16 vCPUs (AMD EPYC).", "rev-vdW-DF2 single point on a slab, with a search for lower electronic states, 3 runs (64 to 68 atoms): 40 to 566 s each on 16 vCPUs (Intel Xeon).", "r²SCAN+rVV10 single point on a slab, with a search for lower electronic states, 2 runs (64 to 68 atoms): 60 to 111 s each on 16 vCPUs (AMD EPYC, Intel Xeon).", "optB88-vdW single point on a slab, with a search for lower electronic states, 2 runs (64 to 68 atoms): 61 to 91 s each on 16 vCPUs (Intel Xeon).", "RPBE single point on a slab, with a search for lower electronic states, 2 runs (64 to 68 atoms): 16 to 22 s each on 16 vCPUs (AMD EPYC, Intel Xeon).", "rev-vdW-DF2 force constants of an adsorbate by finite differences in the DFT code (68 atoms): 594 s on 16 vCPUs (Intel Xeon)."]}